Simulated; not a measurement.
{"formula": "LaCuOS", "space_group": "P4/nmm", "property": "point defect", "of": {"defect": "F on S's site"}, "method": {"name": "r²SCAN supercell at one k-point, searched from several starting structures in PBEsol, corrected for its size, and set against HSE06's band edges", "program": "VASP 6.6.1, with our DFT code for the band edges and the permittivity, and pydefect 0.10.1 for the correction"}, "notes": ["Charges from +1 to −1 were calculated, in a supercell of 64 atoms whose images lie 11.3 Å apart. There, at one mean-value k-point, away from Γ, VASP relaxed nine defect structures with PBEsol, and then, with r²SCAN, the best at each charge that the defect held. A relaxation stops, often at its first step in the second functional, once it is predicted to gain under 4 meV more in the first or 8 meV in the second, and that gain is counted. One that runs out of steps may have up to 50 meV left. The size correction (after Kumagai and Oba) uses a static permittivity of 17 to 23 by axis.", "F₂ and O₂ are taken as no richer than at 1000 K and 1 bar, and all else is at 0 K.", "The remaining notes are on the crystal's structure and ground state.", "r²SCAN puts Cu's and Ag's filled d levels too high, so such a compound's gap is typically 0.6 to 1.1 eV too narrow, and can close."], "caution": "Some of these results are doubtful; see the notes after them.", "structure": {"origin_choice": 2, "cell": {"a": 3.98, "c": 8.536}, "sites": [["La", "2c", 0.25, 0.25, 0.3515], ["Cu", "2a", 0.75, 0.25, 0], ["O", "2b", 0.75, 0.25, 0.5], ["S", "2c", 0.25, 0.25, 0.8419]], "relaxed_in": "r²SCAN", "starting_structure": "a measured one from the Crystallography Open Database"}, "values": {"host_band_gap_eV": 2.89, "stable_charges": [1, -1], "transition_levels": [{"charges": "+1/-1", "above_valence_band_eV": 1.47, "below_conduction_band_eV": 1.42}], "formation_energy_with_fermi_level_at_valence_band_top_eV": {"+1": 1.03, "0": 2.82, "-1": 3.97}, "formation_energy_with_fermi_level_in_mid_gap_eV": 2.47, "growth_for_these_energies": {"favours_the_defect": "most", "chemical_potentials_from_elements_at_0_K_eV": {"F": -4.24, "S": -0.84}, "in_equilibrium_with": ["elemental Cu", "solid LaOF from the Materials Project"]}, "capture_of_a_carrier": {"charge_before": 0, "captures": "electron", "zero_phonon_line_eV": 1.74, "relaxation_energy_eV": 1.02, "mean_phonon_energy_meV": 16, "huang_rhys_factor": 62.4, "classical_barrier_to_nonradiative_capture_eV": 0.13, "emission_peak_if_radiative_eV": 0.72, "emission_width_at_300_K_eV": 0.55}}, "ground_state": {"method": "r²SCAN", "program": "our DFT code", "energy_above_hull_meV_per_atom": 0, "magnetic_order": "none"}, "notes_on_the_results": {"notes": ["Aligned by the mean electrostatic potential, HSE06's valence-band top lies 0.67 eV below r²SCAN's, and its conduction-band bottom 0.27 eV above r²SCAN's, whose gap is 1.96 eV with the supercell's settings. Unless it is said below, a deep level stays put while those edges move, so its depth changes by that edge's shift.", "The level (+1/−1) takes more than one electron at once (negative U), and there the charge 0 lies 0.32 eV higher.", "At a charge of +1, it has 1 Cu at 2.35 Å, 2 La at 2.60 Å and 1 O at 2.86 Å, where S had 4 Cu at 2.40 Å and 4 La at 3.26 Å (of which 2 La are now 3.71 Å away and 3 Cu are now 3.19 to 3.72 Å away), and lies 0.9 Å off the site. At a charge of −1, it has 4 O at 2.66 to 2.70 Å, 5 La at 2.72 to 2.94 Å and 4 Cu at 3.14 to 3.25 Å, where S had 4 Cu at 2.40 Å and 4 La at 3.26 Å, and lies 1.3 Å off the site.", "At a charge of 0 the defect can capture an electron from the conduction-band bottom, which frees 1.74 eV. The atoms then move, by 10.0 amu^½ Å in mass-weighted distance, and give 1.02 eV to phonons, so the emission peaks at 0.72 eV. Of that relaxation, 0.18 eV is the correction for the cell's size, mostly for the ions' polarisation beyond it. The motion and its forces are only those within the cell. By the forces that set off that motion, the phonons' mean energy is 16 meV, and so the Huang–Rhys factor is 62. That makes the band 0.31 eV wide at half its height in the cold, and 0.55 eV at 300 K. The two states' parabolas cross 0.13 eV up, which is the classical barrier to capture without light. Any error in HSE06's gap passes into these energies. This capture is at the level (0/−1), 1.15 eV above the valence-band top and 1.74 eV below the conduction-band bottom. That isn't among the levels above, since the state at a charge of 0 misses being stable by 0.32 eV where it comes nearest. In that state, with one unpaired electron and 54% of the atoms' spin on three Cu and two S, it has 1 Cu at 2.28 Å, 2 La at 2.50 Å and 1 O at 2.77 Å, where S had 4 Cu at 2.40 Å and 4 La at 3.26 Å (of which 2 La are now 3.80 Å away and 3 Cu are now 3.05 to 3.33 Å away), and lies 1.1 Å off the site. Stiff modes rule the phonons' mean energy, so the Huang–Rhys factor is a lower bound. In our tests in GaN, this method's emission peaks were 0.15 to 0.9 eV too low.", "Much of the conduction-band bottom lies on La, whose 4f levels r²SCAN misplaces, so the defect's levels are less sure than usual.", "Only the nearest neighbours are listed, so longer bonds may be left out. HSE06 often makes so wide a gap too narrow, by a few tenths of an eV or, in the widest, by over 2 eV, so levels may lie further from one edge or both than is given, and one just inside the true gap may be missed. The edges' error also passes into the formation energies of charged states, and of those with a shallow or localised carrier."], "on_the_method": {"known_error": "Twenty donors' levels were 0.15 eV from measured ones on average, but the seven deeper than 0.1 eV were 0.4 off and the worst 1.4; formation energies were 0.5 eV off for Schottky and Frenkel pairs, nearly all in halides, and a like calculation of neutral oxygen vacancies was 0.8 eV off."}}, "run_times": {"this_property": ["Our DFT code, r²SCAN single point (8 atoms, 64 k-points): 6 s on 4 vCPUs (AMD EPYC).", "Our DFT code, HSE06 single point (8 atoms, 64 k-points): 16 s on 16 vCPUs (AMD EPYC).", "Our DFT code, r²SCAN single point with band energies (8 atoms, 128 k-points, bands at 4 k-points): 6 s on 4 vCPUs (AMD EPYC).", "Our DFT code, r²SCAN DFPT Γ-point phonons, permittivity and Born charges with their ground state (8 atoms, 100 k-points, further k-points of its own for the field's response): 33 s on 16 vCPUs (AMD EPYC).", "pydefect, finite-size charge corrections, 10 runs: 2 to 3 s each on 4 vCPUs (AMD EPYC), summing to 28 s.", "Its runs, timed or not, include those on the perfect crystal, and any on an element, but not those behind its hull of competing phases."]}}